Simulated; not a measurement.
{"formula": "Cs3NaPu2I9", "space_group": "C2/m", "property": "Bader charges", "method": {"name": "r²SCAN+U (U = 1 eV on Pu), with Bader's analysis of the density", "program": "our DFT code", "known_error": "In our tests on over 100 crystals, our DFT code's and VASP's mean charges of an element differed by 0.01 e in the median, and by about 0.3 e at most, in perchlorates, where our DFT code's match a calculation with all the electrons."}, "notes": ["A Bader charge is not an oxidation state: in a salt it's usually smaller, and in an alloy it also counts how the atoms share the space.", "Our own script averages the atoms' charges, and gives any maximum of the density on a bond between two like atoms of a non-metal or metalloid to those atoms.", "Electrons between the atoms, as in an electride, count as an atom's unless the density has a maximum there.", "The values leave out spin–orbit coupling.", "The remaining notes are on the crystal's structure and ground state.", "In our tests, r²SCAN+U put plutonium's dihalides, Pu₂Cl₅ and Pu₂Br₅ 40 to 110 meV per atom below mixtures of the metal and the trihalide. That is doubtful, since a study of the phase diagram of Pu and PuCl₃ found no lower chloride (Los Alamos report LADC-5728).", "The ground state's moments on plutonium are the spins alone, without the orbital moments that spin–orbit coupling brings. The real moments on plutonium, and their order, may be quite different, and in many such metals they vanish.", "An order of f orbitals can distort a crystal far more here than it really does.", "r²SCAN+U can choose the wrong magnetic order, or give one to a crystal that really has none."], "caution": "The crystal's structure or ground state is in some doubt; see the notes after the results.", "structure": {"cell": {"a": 15.271, "b": 8.862, "c": 10.89, "beta": 90.26}, "sites": [["Cs", "2a", 0, 0, 0], ["Cs", "4i", 0.3304, 0, 0.3499], ["Na", "2c", 0, 0, 0.5], ["Pu", "4i", 0.3304, 0, 0.8243], ["I", "2b", 0, 0.5, 0], ["I", "4e", 0.25, 0.25, 0], ["I", "4i", 0.1518, 0, 0.6877], ["I", "8j", 0.095, 0.2484, 0.343]], "relaxed_in": "r²SCAN+U (U = 1 eV on Pu)", "starting_structure": "a calculated one from the Alexandria database"}, "values": {"mean_charges_e": {"Cs": 0.88, "Na": 0.87, "Pu": 1.62, "I": -0.75}, "mean_basin_volumes_Å3": {"Cs": 47.1, "Na": 9.8, "Pu": 24.0, "I": 58.0}}, "ground_state": {"method": "r²SCAN+U", "program": "our DFT code", "energy_above_hull_meV_per_atom": 0, "magnetic_order": "ferromagnetic", "kind_of_order_is_decided_in_this_method": false}, "notes_on_the_results": {"notes": ["The basins leave out 2% of the cell, where the density is under 0.001 electrons per bohr³.", "The remaining notes are on the crystal's structure and ground state.", "The crystal's relaxation began in space group P-3m1 with 15 atoms in the primitive cell, and didn't keep that symmetry.", "The magnetic order is undecided, since the lowest states are too close to rank with confidence.", "The ground state's Fermi level lies less than 0.1 eV above a gap of about 0.9 eV, with 1 electron between them for every 15 atoms, and about 0.1 eV below a gap of about 0.6 eV, with 1 hole between them for every 15 atoms.", "The crystal comes out as a metal with its U, which suits insulators: a U favours moments, and an order of charges or orbitals that would open a gap can be missed."]}, "run_times": {"this_property": ["Our DFT code, r²SCAN+U single point with Bader charges (15 atoms, 256 k-points, spin-polarised): 7.0 min on 16 vCPUs (Intel Xeon)."]}}